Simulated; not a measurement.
{"film": "amorphous In–Ga–Zn oxide (In:Ga:Zn = 4:2:3)", "defect": "one added H", "method": "Plane-wave PAW DFT in VASP 6.6.1, with the potentials In_d, Ga_d_GW, Zn, O and H, at 450 eV, in a periodic amorphous cell of about 72 metal atoms, made self-consistent at the one k-point (¼, ¼, ¼). Each run begins with a rough one in PBEsol, which in a charged cell gives a BRMIX warning, as it starts from neutral atoms. Every run is a single point at a structure that r²SCAN relaxed in our DFT code, in a cell that a learned potential had quenched. A defect's structure is a minimum from a search about one site. It needn't be the lowest there, nor its charge the stable one. The cell has one defect for about 100 O, and a uniform background cancels any charge. Its O are matched to the perfect film's by the least movement, which also names any vacant site, and a distance from the defect is from the nearest of that site and its H. r²SCAN and LAK are meta-GGAs, and HSE06 is a screened hybrid. A quadrupole coupling, as NMR sees it, is C_Q = eQV_zz/h, where V_zz is the largest principal value in size of the electric field gradient at the nucleus, with the atoms at rest and no spin. η is that tensor's asymmetry, from 0 to 1, and near 1 the sign of C_Q means little. Q is 2.85783 for ²H, −25.58 for ¹⁷O, 772 for ¹¹⁵In, 107 for ⁷¹Ga and 122 for ⁶⁷Zn, in mb (Pyykkö, Mol. Phys. 116, 1328, 2018), the last good to 8%. The cores are frozen, so their polarisation is left out. The atoms described are any H, any hydroxyl's O, the nearest metal to any H on metal and, where electrons are trapped, the nearby metal or pair of metals whose spheres gain most s electrons in r²SCAN. Beside an H, those must also match the metals that hold the electrons in our DFT code. If that leaves no O or no metal, the most changed one is added, which is that within 4 Å whose 1s level the defect moves most, up or down. In, Ga and Zn count as bonded to O within 2.65, 2.35 and 2.5 Å, and to H within 2.45, 2.2 and 2.25, and H to O within 1.3.", "film's_making": "The film is modelled by 6 cubic, periodic and stoichiometric cells of 168 atoms, with no surface and no hydrogen of their own. A learned potential cooled each from a melt, at 10 K/ps from 1,900 to 700 K, at no pressure. 2 more of this film's cells were dropped for beginning to crystallise. r²SCAN relaxed the cells to zero pressure, though a cube keeps a shear stress of about 1 GPa, and aged them: it put a vacancy (neutral, and +2) or a proton at each O, or a hydride beside each metal atom, relaxed, undid that and relaxed again, and kept any form that was over 0.04 eV lower with no O–O or metal–metal bond. A wider search can still find lower ones. A sputtered or ALD film isn't made so, and its structure may differ.", "known_errors": "Against PySCF's r²SCAN with all electrons in 11 small molecules, the gradients at In, Ga and Zn were on average 10 to 12% too small with the usual potentials, and 2 to 4% with semicore ones, which free the next s and p shells. With either they were about 4% too small at O, and 3% too large at H. In four cells of amorphous InGaZnO₄, semicore potentials raised In's by 10%, Ga's by 9% and Zn's by 4%. No value here is corrected for that. In five defects' cells with the usual potentials, a cutoff of 600 eV or four k-points moved an element's in r²SCAN by under 1% on average. No larger cell was tried, and no second code has repeated a film.", "lab_check": "Against seven measured couplings of Zn, Ga and O in crystalline oxides and hydroxides, r²SCAN's median miss was 20%, which misses our bar of 15%, LAK's 20% and HSE06's 18%. r²SCAN's were 20 to 26% too small at three Ga, 43% at the one Zn, and up to 17% too large at three O. With semicore potentials, which we tried afterwards, its median miss was 18%. We found none at In or H, or in a film.", "series": "Quadrupole couplings: added H atoms in amorphous In–Ga–Zn oxide (In:Ga:Zn = 4:2:3)", "cell": {"name": "cell 2, site 107", "atoms_with_no_defect": "In32 Ga16 Zn24 O96", "side_Å": 12.93, "film's_density_g/cm³": 6.04}, "charge": "−1", "hydrogen_is": "a hydroxyl", "atoms_within_4_Å_of_the_defect_or_described_below,_by_their_numbers_in_this_cell,_xyz_in_Å": "H 168: 0.00 0.00 0.00; O 110: 0.56 -0.33 -0.72; O 117: -1.57 -0.25 1.73; O 152: -0.05 2.43 -0.62; Zn 59: 0.70 2.19 1.09; O 150: -1.45 -2.00 -0.64; In 24: -0.93 -0.91 -2.42; In 18: 0.75 -2.60 -0.45; O 115: 2.38 1.39 0.39; In 17: 1.65 1.37 -1.89; Ga 34: -1.76 2.22 -1.21; Zn 56: -0.66 -1.70 2.62; Ga 42: 3.08 -0.27 0.84; O 97: -1.49 1.08 -2.67; In 25: -3.09 -0.94 0.49; O 138: -3.06 1.36 -0.30; O 126: 0.65 -2.90 1.67; O 103: 2.31 -0.76 2.44; O 118: 0.69 -2.19 -2.58; O 160: 0.03 1.92 2.87; O 107: 2.95 -1.83 -0.21; Ga 46: -1.56 0.94 3.15; In 15: 1.27 0.28 -4.85", "about_this_form": ["In r²SCAN this form's highest filled level lies over the conduction edge or within 0.3 eV of it, so in a larger cell the band may take its electrons.", "Its H is bonded as at charge +1, and metals nearby trap the two further electrons. Except in Ga-rich films with no In, such forms nearly always lie over their site's form at +1 in HSE06, even with the Fermi level at the conduction edge."], "nuclei": [{"nucleus": "²H of atom 168", "is": "a hydroxyl's H", "neighbours_(and_how_many_O_each_metal_has)": "nearest O at 0.971 and 2.35 Å; its O has In at 2.30 Å (6 O), In at 2.33 Å (5 O), In at 2.33 Å (5 O)", "C_Q_MHz": {"r²SCAN": 0.285, "LAK": 0.286, "HSE06": 0.287}, "η": {"r²SCAN": 0.01, "LAK": 0.01, "HSE06": 0.01}}, {"nucleus": "¹⁷O of atom 110", "is": "a hydroxyl's O", "neighbours_(and_how_many_O_each_metal_has)": "In at 2.30 Å (6 O), In at 2.33 Å (5 O), In at 2.33 Å (5 O); H at 0.971 Å", "from_the_defect_Å": 0.97, "in_the_perfect_film": "In at 2.04 Å (5 O), In at 2.07 Å (5 O), In at 2.12 Å (5 O)", "moved_from_there_Å": 2.56, "in_the_perfect_film_in_r²SCAN": {"C_Q_MHz": 6.24, "η": 0.27}, "C_Q_MHz": {"r²SCAN": -6.54, "LAK": -6.89, "HSE06": -6.51}, "η": {"r²SCAN": 0.45, "LAK": 0.41, "HSE06": 0.46}}, {"nucleus": "¹¹⁵In of atom 15", "is": "a metal with a share of the trapped electrons", "neighbours": "O at 2.17, 2.20, 2.26 and 2.28 Å; nearest metal In at 3.18 Å", "from_the_defect_Å": 5.02, "in_the_perfect_film": "O at 2.07, 2.10, 2.14, 2.18 and 2.23 Å; nearest metal Ga at 3.13 Å", "moved_from_there_Å": 0.32, "s_electrons_gained_in_r²SCAN": 0.12, "in_the_perfect_film_in_r²SCAN": {"C_Q_MHz": -162, "η": 0.98}, "C_Q_MHz": {"r²SCAN": 217, "LAK": 223, "HSE06": 231}, "η": {"r²SCAN": 0.23, "LAK": 0.34, "HSE06": 0.26}}, {"nucleus": "¹¹⁵In of atom 17", "is": "a metal with a share of the trapped electrons", "neighbours": "O at 2.20, 2.21, 2.33, 2.37 and 2.39 Å; nearest metal In at 3.18 Å", "from_the_defect_Å": 2.86, "in_the_perfect_film": "O at 2.04, 2.11, 2.13, 2.18 and 2.19 Å; nearest metal Zn at 3.07 Å", "moved_from_there_Å": 0.3, "s_electrons_gained_in_r²SCAN": 0.08, "in_the_perfect_film_in_r²SCAN": {"C_Q_MHz": 215, "η": 0.2}, "C_Q_MHz": {"r²SCAN": 74, "LAK": 83, "HSE06": 82}, "η": {"r²SCAN": 0.94, "LAK": 0.86, "HSE06": 0.88}}], "other_atoms_within_4_Å": {"columns": "the atom (and its neighbours), its distance from the defect in Å, C_Q in MHz in the perfect film in r²SCAN, the same here in r²SCAN, LAK and HSE06, and η here in r²SCAN", "rows": ["O 117 (InGaZn) 2.35 4.08 -3.27 -3.04 -3.49 0.92", "O 152 (InGa2Zn, was InGaZn) 2.51 4.00 2.10 1.97 2.14 0.69", "Zn 59 (4 O) 2.54 -27.3 -20.9 -21.1 -21.9 0.58", "O 150 (In4) 2.56 2.74 -2.18 -2.16 -2.24 0.22", "In 24 (5 O) 2.75 277 217 215 230 0.33", "In 18 (6 O, was 5 O) 2.75 259 195 192 205 0.51", "O 115 (In2GaZn) 2.78 -2.58 -3.05 -2.96 -3.10 0.66", "Ga 34 (4 O) 3.08 -14.1 -23.7 -23.6 -24.8 0.19", "Zn 56 (4 O) 3.19 -19.1 -17.9 -18.2 -18.6 0.33", "Ga 42 (4 O) 3.21 6.3 9.3 9.3 -9.6 0.98", "O 97 (InGa2) 3.25 4.55 5.45 5.13 5.70 0.17", "In 25 (6 O) 3.27 -231 -216 -215 -227 0.66", "O 138 (In2Ga, was In3Ga) 3.36 -3.80 -3.99 -3.80 4.15 0.97", "O 126 (In2GaZn) 3.41 -3.45 -2.86 -2.70 -3.05 0.60", "O 103 (InGa2) 3.44 5.01 5.04 4.73 5.25 0.52", "O 118 (In2Ga) 3.45 4.75 4.91 4.58 5.18 0.29", "O 160 (InGa2Zn) 3.46 -1.79 -1.98 -1.84 -2.13 0.96", "O 107 (InGaZn2) 3.48 2.53 2.34 2.24 2.47 0.89", "Ga 46 (5 O) 3.64 14.5 -11.5 -11.5 -11.9 0.94"]}, "run_times": ["r²SCAN ground state, with core levels and field gradients, in VASP, 2 runs (168 to 169 atoms): 508 to 703 s each on 16 vCPUs (AMD EPYC, Intel Xeon).", "LAK ground state, with core levels and field gradients, in VASP (169 atoms): 479 s on 16 vCPUs (AMD EPYC).", "HSE06 ground state, with core levels and field gradients, in VASP (169 atoms): 3,489 s on 16 vCPUs (AMD EPYC)."]}